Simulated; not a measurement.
{"formula": "Sc2Zn2Ga3", "space_group": "Cmcm", "property": "relaxed structure and formation energy", "method": {"name": "r²SCAN", "program": "dft", "known_error": "On alloys and other crystals with few anions or none in our tests, it missed measured formation enthalpies by 0.05 eV per atom and volumes by 1.5% on average. Its competing phases and elements may have used any of our builds. Put on one zero, their energies agreed within 0.13 meV per atom in nine of ten, but about one magnetic run in fifty ended in another state."}, "notes": ["A learned potential took the relaxation's first steps, and DFT finished it. No distortion of lower symmetry was looked for, except any that an order of spins or orbitals brings, so the crystal may be unstable against one.", "The hull is built from a list of measured and predicted phases of these elements, in the same method. Most of those were relaxed by a learned potential and then loosely by DFT, which in a few left the potential's cell as it was.", "In our tests the cohesive energies of 22 transition metals missed by 0.4 eV per atom on average, and a compound carries its elements' errors in proportion.", "The states at the Fermi level are averaged over about 0.1 eV.", "A label such as Sc1 counts that element's sites, in the structure's order.", "The formation energy is relative to hcp Sc (ferromagnetic in r²SCAN, unlike the real metal; the moments lower that metal by about 40 meV per Sc atom), hcp Zn and α-Ga.", "Our list of phases has no other structure of this formula, so none was compared."], "structure": {"cell": {"a": 4.063, "b": 17.908, "c": 6.722}, "sites": [["Sc", "4c", 0, 0.0486, 0.25], ["Sc", "4c", 0, 0.8454, 0.25], ["Zn", "8f", 0, 0.3125, 0.5589], ["Ga", "4c", 0, 0.2257, 0.25], ["Ga", "8f", 0, 0.4391, 0.0696]], "relaxed_in": "r²SCAN", "before_relaxation": {"source": "a calculated one from the Alexandria database", "space_group": "Cmcm", "cell": {"a": 4.105, "b": 18.077, "c": 6.762}, "sites": [["Sc", "4c", 0, 0.0476, 0.25], ["Sc", "4c", 0, 0.8457, 0.25], ["Zn", "8f", 0, 0.3122, 0.5575], ["Ga", "4c", 0, 0.2246, 0.25], ["Ga", "8f", 0, 0.4389, 0.0684]]}}, "values": {"formation_energy_eV_per_atom": -0.513, "energy_above_hull_meV_per_atom": 39, "cohesive_energy_eV_per_atom": 3.3, "band_gap_eV": 0.0, "states_at_fermi_level_per_eV_per_atom": 0.31, "unenhanced_sommerfeld_coefficient_mJ_per_K2_per_mol_of_atoms": 0.73, "density_g_per_cm3": 5.84, "volume_Å3_per_atom": 17.47, "magnetic_order": "none", "dimensions_of_bonding": 3, "is_polar": false, "nearest_neighbours_Å": {"Ga–Ga": 2.37, "Zn–Ga": 2.43, "Sc–Ga": 2.9}, "neighbours": {"Sc1": "9 Ga (4 at 2.96, 4 at 3.07 and 1 at 3.17 Å), 4 Zn at 3.46 Å and 1 Sc at 3.64 Å", "Sc2": "6 Ga (4 at 2.90 and 2 at 2.95 Å), 6 Zn (4 at 2.96 and 2 at 3.11 Å) and 1 Sc at 3.64 Å [2 more Ga at 3.59 Å]", "Zn": "4 Ga (1 at 2.43, 2 at 2.50 and 1 at 2.59 Å), 1 Zn at 2.57 Å and 5 Sc (2 at 2.96, 1 at 3.11 and 2 at 3.46 Å) [2 more Zn at 3.12 Å]", "Ga1": "6 Zn (4 at 2.50 and 2 at 2.59 Å) and 3 Sc (2 at 2.95 and 1 at 3.17 Å)", "Ga2": "2 Ga at 2.37 and 2.43 Å, 1 Zn at 2.43 Å and 6 Sc (2 at 2.90, 2 at 2.96 and 2 at 3.07 Å)"}, "lowest_mixture_of_other_formulas": [{"formula": "ScZnGa", "space_group": "P6_3mc", "share_of_atoms": 0.538, "formation_energy_eV_per_atom": -0.617, "structure_is_from": "our own calculations"}, {"formula": "Sc2ZnGa5", "space_group": "Pbam", "share_of_atoms": 0.399, "formation_energy_eV_per_atom": -0.519, "structure_is_from": "Alexandria"}, {"formula": "Sc2Zn17", "space_group": "R-3m", "share_of_atoms": 0.063, "formation_energy_eV_per_atom": -0.212, "structure_is_by_analogy": true}], "energy_above_that_mixture_meV_per_atom": 39}, "notes_on_the_results": {"notes": ["No lower state came from starting with parallel spins."]}, "run_times": {"relaxation_and_ground_state": ["The learned potential PET-MAD, first guess at the structure, which DFT may not use (14 atoms): 15 s on 4 vCPUs (Intel Xeon).", "r²SCAN single point, 2 runs (14 atoms): 13 s (162 k-points, light settings) and 20 s (40 k-points, spin-polarised) on 4 vCPUs (AMD EPYC).", "r²SCAN single point, 3 runs (14 atoms): from 7 s (162 k-points, spin-polarised, light settings) to 11 s (360 k-points) on 16 vCPUs (AMD EPYC), summing to 26 s.", "r²SCAN relaxation (14 atoms, 162 k-points, 5 steps): 13 s on 16 vCPUs (AMD EPYC).", "r²SCAN single point with band energies (14 atoms, 200 k-points, bands at 168 k-points): 21 s on 16 vCPUs (AMD EPYC).", "Together these used 19 vCPU-minutes."]}}